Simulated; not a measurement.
{"formula": "V5Ge", "space_group": "Cmmm", "property": "electric field gradients and quadrupole couplings", "method": {"name": "r²SCAN", "program": "dft", "known_error": "In our tests on 74 crystals, none a known magnet or with a U, 83 quadrupole couplings lay typically 10% from the measured ones, but small ones can be far off, and in four salts with nearly degenerate d orbitals Fe's Mössbauer splittings were mostly 1.6 to 3 times too large."}, "notes": ["The gradients are for atoms at rest. Vzz is the tensor's principal value of largest size. A coupling is the size of eQVzz/h, for the isotope's tabulated quadrupole moment Q (Stone, IAEA, INDC(NDS)-0833, 2021). A site's number counts its element's sites in the structure's order.", "The gradients are those of the magnetic state, whose order, uneven filling of the orbitals or slight distortion can give a site a gradient or an asymmetry that the structure's symmetry forbids. Where it makes a site's atoms differ, the largest is given. An NQR line leaves out the hyperfine field of that order, which would split it."], "caution": "Some of these results are doubtful; see the notes after them.", "values": {"sites": {"V1": {"Vzz_1e21_V_per_m2": -5.05, "asymmetry": 0.06, "Vzz_axis": "along b (towards a neighbouring V)", "isotope": "51V", "quadrupole_coupling_size_MHz": 6.35, "highest_NQR_line_MHz": 1.36}, "V2": {"Vzz_1e21_V_per_m2": -1.82, "asymmetry": 0.64, "Vzz_axis": "along a", "isotope": "51V", "quadrupole_coupling_size_MHz": 2.29, "highest_NQR_line_MHz": 0.47}, "V3": {"Vzz_1e21_V_per_m2": 2.77, "asymmetry": 0.93, "Vzz_axis": "along b", "isotope": "51V", "quadrupole_coupling_size_MHz": 3.49, "highest_NQR_line_MHz": 0.677}, "Ge": {"Vzz_1e21_V_per_m2": 0.21, "asymmetry": 0.91, "isotope": "73Ge", "quadrupole_coupling_size_MHz": 0.99, "highest_NQR_line_MHz": 0.153}}}, "structure": {"cell": {"a": 4.254, "b": 8.829, "c": 4.278}, "sites": [["V", "2a", 0, 0, 0], ["V", "4i", 0, 0.3281, 0], ["V", "4j", 0, 0.1721, 0.5], ["Ge", "2c", 0.5, 0, 0.5]], "relaxed_in": "r²SCAN", "starting_structure": "a calculated one from the Alexandria database"}, "ground_state": {"method": "r²SCAN", "program": "dft", "energy_above_hull_meV_per_atom": 91, "magnetic_order": "antiferromagnetic", "kind_of_order_is_decided_in_this_method": false}, "notes_on_the_results": {"notes": ["By Löwdin's projections, V1's d orbitals hold 4.00 electrons, and dxy + dx²−y² − (dxz + dyz)/2 − dz² is −0.17, with z along the axis of Vzz; V2's d orbitals hold 4.01 electrons, and dxy + dx²−y² − (dxz + dyz)/2 − dz² is −0.11, with z along the axis of Vzz; V3's d orbitals hold 4.04 electrons, and dxy + dx²−y² − (dxz + dyz)/2 − dz² is +0.10, with z along the axis of Vzz. These counts move charge from anions to cations, so they compare only between sites with like neighbours, and to about 0.03 electron. A positive imbalance makes Vzz more positive, but uneven p orbitals, which aren't counted, often outweigh it.", "At Ge, a coarser mesh of k-points may change the gradient by up to a quarter, or by 0.04 × 10²¹ V/m² where it is small.", "Where the asymmetry is near 1, Vzz's sign and axis say little.", "The remaining notes are on the crystal's structure and ground state.", "Another structure of this formula, one from Alexandria in space group Cmmm too but with its atoms arranged differently, lies 43 meV per atom below the crystal.", "The magnetic order is undecided, since the lowest states are too close to rank with confidence. Only some starts reach its moments, and DFT often gives such a metal moments that the real one lacks, so this one's may not be real."]}, "run_times": {"this_property": ["r²SCAN single point with electric field gradients, 2 runs (12 atoms, spin-polarised): 35 s (576 k-points) and 65 s (1,152 k-points) on 16 vCPUs (AMD EPYC).", "r²SCAN single point (12 atoms, 576 k-points, spin-polarised): 34 s on 16 vCPUs (AMD EPYC).", "Together these used 36 vCPU-minutes."]}}